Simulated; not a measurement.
{"formula": "PdSc2NpO8", "space_group": "Cmmm", "property": "magnetic ground state among collinear orders", "method": {"name": "r²SCAN", "program": "dft", "known_error": "On compounds of Ce, Yb and the actinides in our tests, it told rightly whether a magnet has a net moment or is an antiferromagnet in 29 of 41, and gave moments to 30 of 43 that have no magnetic order."}, "notes": ["The moments are spins alone, and a site's is that within a sphere whose radius is about 0.4 of its atom's shortest bond.", "A label such as O2 counts that element's sites, in the structure's order.", "The values with spin–orbit coupling rest on a further run, with no atom moved and the spins started along c. All the others leave it out. A small change in an actinide's spin doesn't show that the coupling matters little.", "A partly filled 5f shell has several states in r²SCAN, and a calculation can end in one that is up to 0.1 eV per atom above the lowest, with another gap and another ranking of the magnetic orders.", "The moments on neptunium are the spins alone, without the orbital moment, which opposes the spin and is usually as large or larger. The real moments on neptunium, and their order, may be quite different, or they may vanish.", "r²SCAN puts the filled 5f levels of neptunium too high and the empty ones too low, so the real gap may be much wider than r²SCAN's, as it was by 1.5 to 2 eV in our tests of three dioxides."], "caution": "Some of these results are doubtful; see the notes after them.", "structure": {"cell": {"a": 6.677, "b": 6.937, "c": 6.35}, "sites": [["Pd", "2a", 0, 0, 0], ["Sc", "4l", 0, 0.5, 0.2358], ["Np", "2d", 0, 0, 0.5], ["O", "4g", 0.2975, 0, 0], ["O", "4h", 0.3023, 0, 0.5], ["O", "8n", 0, 0.1892, 0.2438]], "relaxed_in": "r²SCAN", "starting_structure": "a calculated one from the Alexandria database"}, "values": {"magnetic_order": "antiferromagnetic", "kind_of_order_is_decided_in_this_method": true, "net_moment_μB_per_formula_unit": 0.0, "site_moments_μB": {"Np": [1.02, -1.02], "O2": [0.04, -0.04], "O3": [0.04, -0.04]}, "with_spin_orbit": {"sizes_of_spin_moments_μB": {"Np": 0.94}}, "without_it_on_the_same_k_points": {"sizes_of_spin_moments_μB": {"Np": 1.02}}, "list_of_orders": [{"order": "the ground state's order (spins opposed in half of the Np–Np pairs at 4.81 Å and none at 6.35 Å)", "energy_meV_per_magnetic_atom": -1.3}, {"order": "spins opposed in half of the Np–Np pairs at 4.81 Å and all at 6.35 Å", "energy_meV_per_magnetic_atom": -0.9}, {"order": "spins opposed in all of the Np–Np pairs at 4.81 Å and none at 6.35 Å", "energy_meV_per_magnetic_atom": -0.2}, {"order": "parallel spins", "energy_meV_per_magnetic_atom": 0}]}, "ground_state": {"method": "r²SCAN", "program": "dft", "energy_above_hull_meV_per_atom": 62}, "notes_on_the_results": {"notes": ["By their coarse meshes of k-points, the list's energies can be several meV off.", "Spins are opposed in half of the Np–Np pairs at 4.81 Å and in none at 6.35 Å. The spins form alternating (110) layers, 4.8 Å apart.", "This is the lowest state found from seven collinear starts. The list's distances and energies, per Np, are from rougher runs with fewer k-points, on the structure relaxed from parallel spins. With the full k-points, and relaxed only where that promised a gain, this state lies 1.3 meV per Np below parallel spins. Relaxing this order promised next to no gain, so its structure is the one to which the parallel start relaxed. The list leaves out further states, from +0.2 up."]}}